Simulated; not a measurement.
{"material": "amorphous SiO₂/largely crystalline HfO₂ with an oxide layer of Ac, at 3.6×10¹⁴ cations/cm²", "family": "thinner and thicker dipole layers between amorphous silica and largely crystalline hafnia", "design": {"dopant": "Ac", "codopant": null, "share": 50, "cations": 4}, "added_cations_1e14_per_cm2": {"Ac": 3.63}, "method": "Learned potentials made this structure. NEP89 quenched the two films, and PET-MAD relaxed them, and then, with every mass set to 25 u, melted the middle of the stack at 5000 K, held it at 3200 K for 4.5 ps, cooled it to 1400 K in 9 ps and then to 100 K, and relaxed it. r²SCAN at 500 eV (PAW, Γ point, dipole correction) then relaxed it for up to 12 steps, towards 0.12 eV/Å. Atoms tagged 0 stayed where the potentials put them, and those tagged 2 moved as one body. The undoped stacks' and crystalline oxides' values were calculated beforehand in the DFT code, with the same PAW files. A threshold shift is the vacuum step of a blank, which is the same stack with a layer of HfO₂, less this stack's. The blank's layer has as many cations as this one. What HSE06 adds to the blank is taken from a blank with eight. No cell was tested for whether bonds still join the silica to the hafnia.", "check_against_measurements": "At this dose the method failed its check. With La, Al and Y, mean shifts from the blank were 0.165 V off, where predicting no shift gives 0.166, though the three came out in the measured order. From the stack with no layer, which wasn't the check's zero, they were 0.05 V off. The measured values were interpolated or scaled from other doses, and the other elements and quantities are unchecked at this one. No measured shift was compared for Ac.", "limits": "There is no silicon channel, gate metal or fixed charge, and the layer was put at the interface by hand. The potentials have no explicit long-range electrostatics. PET-MAD's energies favour large dipoles more than r²SCAN's do, so it probably exaggerates differences between layers. The slab's free faces can set its gap. The melt's height is fixed by an assumed volume for each oxide, which the added thickness mostly repeats.", "note": "This is one small glass. Its step scatters from glass to glass by 0.6 to 1.2 V, depending on the layer, so only the mean of many is a prediction. A state's shares are as the DFT code divides it among the atoms, and another division would give other shares.", "zero_of_the_shifts": "The blank only adds HfO₂ to HfO₂, which should shift nothing, yet its vacuum step lies 0.21 ± 0.05 V from that of the stack with no layer, for an unknown cause. So the zero of these shifts is unsure by about that much, and those from the blank were mostly more negative than the measured ones.", "threshold_shift_of_all_cells_V": {"mean": -0.321, "standard_error": 0.074, "cells": 128, "mean_from_the_stack_with_no_layer": -0.108}, "r2SCAN": {"vacuum_step_hafnia_less_silica_eV": -0.496, "slab_gap_eV": 4.145, "highest_filled_state_shares": {"O": 0.95, "Si": 0.0, "Hf": 0.03, "Ac": 0.01}, "lowest_empty_state_shares": {"O": 0.39, "Si": 0.0, "Hf": 0.6, "Ac": 0.01}, "threshold_shift_V": -1.296, "largest_force_left_eV_per_angstrom": 0.096, "dopants": {"Ac": {"effective_coordination_number": 5.87, "oxygen_bond_angstrom": 2.571, "share_of_its_oxygens_on_Si": 0.47, "share_of_its_oxygens_on_Hf": 0.68}}, "Si_O_Si_bridges": 43, "oxygens_on_one_Si": 10, "O_O_bonds": 0}, "structure_from_the_learned_potentials": {"cell_angstrom": [10.5, 10.5, 28.0], "elements": "O Si O O O O O O O O O O O Si Si Si O O Si Si O O O O Si Si O Si Si O Si O Si O O O O Si O Si Si O O O Si O O O O O Si O O O O O O O Si O Si O Si O O Si Si Si Si O O O O Hf O O O Hf O O O Hf O O Hf O O Hf Hf O O Hf O O O O Hf O O O O Hf Hf O Hf O Hf Hf O Hf O O O Hf O O Hf O O Hf O O O Hf Hf O Hf O O O O Hf Hf O O Hf O O O O O Hf O O O Ac O O Ac O Ac O O Ac", "tags": "1001100011101111001100100000111001101100011111010110100111100001110011001211212221112211222111111221212222212112122211212211211122122112211122211111111111", "positions_angstrom": [[4.717, 10.086, 12.537], [8.002, 7.991, 6.022], [7.133, 3.147, 7.393], [7.777, 6.579, 9.549], [2.929, 6.166, 11.093], [8.863, 3.274, 5.485], [6.727, 7.056, 5.635], [1.797, 2.548, 8.472], [9.278, 7.464, 12.606], [2.971, 2.891, 12.471], [3.455, 3.785, 10.028], [3.029, 1.208, 6.558], [9.815, 10.073, 12.134], [6.204, 10.105, 11.803], [9.833, 3.452, 11.853], [6.645, 7.1, 15.642], [7.755, 9.486, 5.36], [6.931, 1.698, 5.136], [3.904, 2.769, 11.199], [3.388, 10.366, 11.548], [6.109, 5.636, 7.768], [7.339, 0.576, 7.496], [10.363, 3.47, 10.284], [2.779, 5.827, 8.373], [5.842, 5.8, 6.181], [6.678, 1.872, 8.263], [9.803, 2.257, 7.941], [6.895, 0.259, 5.938], [4.731, 9.188, 9.478], [0.991, 4.26, 15.556], [3.416, 6.379, 12.682], [10.271, 7.116, 8.153], [10.006, 3.238, 6.622], [2.838, 7.762, 13.273], [5.215, 5.578, 10.07], [5.298, 10.439, 5.94], [5.018, 6.222, 12.856], [6.92, 2.354, 11.322], [10.113, 4.796, 7.068], [2.876, 5.554, 6.774], [8.895, 7.682, 8.811], [7.163, 2.059, 9.767], [8.121, 3.342, 11.812], [5.887, 10.071, 10.207], [8.961, 8.763, 11.73], [1.966, 1.493, 15.048], [8.03, 8.326, 7.606], [3.763, 1.223, 10.711], [1.516, 6.285, 6.189], [5.497, 3.08, 11.568], [0.439, 0.659, 11.712], [4.183, 9.732, 8.105], [6.969, 0.982, 12.177], [0.881, 2.665, 5.973], [4.234, 6.1, 6.05], [9.201, 8.596, 10.106], [1.903, 0.074, 12.158], [3.47, 9.117, 10.503], [3.546, 5.386, 9.826], [3.01, 3.944, 6.58], [10.464, 6.344, 6.729], [6.355, 4.455, 5.366], [4.367, 0.51, 7.143], [9.988, 4.742, 12.75], [0.002, 2.06, 12.46], [6.194, 6.434, 9.119], [2.219, 2.569, 6.892], [7.271, 3.165, 5.78], [0.35, 2.319, 9.209], [5.467, 7.842, 9.071], [9.401, 7.14, 5.723], [5.075, 1.674, 8.046], [7.963, 10.102, 18.546], [9.21, 10.223, 22.436], [3.937, 7.266, 19.099], [6.309, 8.439, 14.783], [5.71, 8.76, 21.043], [9.034, 1.346, 18.373], [2.21, 0.982, 20.856], [2.211, 3.508, 21.044], [7.461, 1.016, 22.812], [5.865, 0.734, 18.772], [9.151, 9.588, 16.162], [7.352, 5.85, 14.911], [7.459, 7.641, 21.333], [3.959, 6.267, 22.804], [10.123, 1.773, 16.621], [6.978, 9.875, 16.293], [2.211, 10.225, 22.438], [3.962, 9.075, 22.864], [9.208, 0.977, 20.853], [5.902, 7.205, 18.429], [0.17, 10.211, 18.152], [9.051, 3.753, 17.812], [5.301, 6.648, 16.484], [5.139, 2.297, 17.67], [0.63, 0.05, 15.973], [3.961, 1.017, 22.808], [2.211, 8.758, 21.045], [7.793, 7.526, 19.265], [5.711, 6.234, 20.851], [0.602, 3.455, 17.324], [3.96, 2.392, 21.337], [9.21, 3.503, 21.048], [5.71, 4.976, 22.433], [7.457, 3.827, 22.863], [3.959, 7.643, 21.334], [1.931, 0.747, 18.793], [7.459, 9.075, 22.859], [3.747, 1.522, 16.368], [2.326, 2.4, 17.692], [0.462, 3.824, 22.863], [7.428, 1.289, 16.794], [5.711, 10.226, 22.436], [9.212, 8.754, 21.045], [0.458, 6.265, 22.813], [8.994, 5.569, 18.75], [3.899, 0.631, 19.075], [9.214, 6.226, 20.852], [1.975, 6.643, 18.577], [2.205, 6.231, 20.854], [3.961, 3.826, 22.862], [0.773, 5.01, 18.631], [2.408, 3.397, 14.294], [0.46, 7.638, 21.338], [1.077, 8.959, 14.95], [9.28, 8.579, 18.012], [0.446, 7.754, 19.201], [0.461, 9.074, 22.864], [7.46, 6.268, 22.804], [5.676, 9.321, 17.85], [2.21, 4.975, 22.436], [7.459, 2.39, 21.338], [6.967, 5.375, 18.274], [5.097, 0.214, 15.685], [0.461, 2.389, 21.337], [5.71, 3.509, 21.042], [0.352, 2.13, 19.215], [2.16, 6.981, 16.683], [9.597, 6.659, 17.26], [5.713, 0.983, 20.856], [9.21, 4.974, 22.436], [0.458, 1.014, 22.808], [7.443, 7.836, 16.871], [7.31, 8.924, 12.026], [3.603, 8.559, 15.385], [4.082, 3.2, 15.29], [2.452, 10.325, 16.957], [0.504, 6.643, 14.558], [0.414, 0.952, 10.103], [6.732, 3.666, 16.647], [2.534, 5.336, 13.614], [7.372, 2.156, 19.259], [7.319, 5.913, 12.504]]}, "structure_after_r2SCAN": {"cell_angstrom": [10.5, 10.5, 28.0], "elements": "O Si O O O O O O O O O O O Si Si Si O O Si Si O O O O Si Si O Si Si O Si O Si O O O O Si O Si Si O O O Si O O O O O Si O O O O O O O Si O Si O Si O O Si Si Si Si O O O O Hf O O O Hf O O O Hf O O Hf O O Hf Hf O O Hf O O O O Hf O O O O Hf Hf O Hf O Hf Hf O Hf O O O Hf O O Hf O O Hf O O O Hf Hf O Hf O O O O Hf Hf O O Hf O O O O O Hf O O O Ac O O Ac O Ac O O Ac", "tags": "1001100011101111001100100000111001101100011111010110100111100001110011001211212221112211222111111221212222212112122211212211211122122112211122211111111111", "positions_angstrom": [[4.712, 10.088, 12.521], [8.002, 7.991, 6.022], [7.133, 3.147, 7.393], [7.784, 6.586, 9.539], [2.952, 6.229, 11.035], [8.863, 3.274, 5.485], [6.727, 7.056, 5.635], [1.797, 2.548, 8.472], [9.314, 7.491, 12.547], [2.948, 2.945, 12.424], [3.475, 3.792, 9.992], [3.029, 1.208, 6.558], [9.794, 10.107, 12.099], [6.199, 10.095, 11.794], [9.83, 3.464, 11.838], [6.734, 7.258, 15.568], [7.755, 9.486, 5.36], [6.931, 1.698, 5.136], [3.9, 2.78, 11.18], [3.379, 10.369, 11.539], [6.109, 5.636, 7.768], [7.339, 0.576, 7.496], [10.361, 3.48, 10.267], [2.779, 5.827, 8.373], [5.842, 5.8, 6.181], [6.678, 1.872, 8.263], [9.803, 2.257, 7.941], [6.895, 0.259, 5.938], [4.726, 9.179, 9.478], [1.101, 4.412, 15.516], [3.443, 6.501, 12.612], [10.271, 7.116, 8.153], [10.006, 3.238, 6.622], [2.84, 7.879, 13.186], [5.236, 5.565, 10.059], [5.298, 10.439, 5.94], [5.042, 6.356, 12.774], [6.913, 2.356, 11.316], [10.113, 4.796, 7.068], [2.876, 5.554, 6.774], [8.895, 7.682, 8.811], [7.168, 2.06, 9.759], [8.119, 3.333, 11.798], [5.883, 10.066, 10.193], [8.967, 8.785, 11.692], [2.053, 1.649, 14.957], [8.03, 8.326, 7.606], [3.761, 1.229, 10.704], [1.516, 6.285, 6.189], [5.493, 3.084, 11.553], [0.433, 0.677, 11.693], [4.183, 9.732, 8.105], [6.959, 0.979, 12.157], [0.881, 2.665, 5.973], [4.234, 6.1, 6.05], [9.204, 8.638, 10.064], [1.893, 0.096, 12.136], [3.461, 9.126, 10.488], [3.563, 5.394, 9.817], [3.01, 3.944, 6.58], [10.464, 6.344, 6.729], [6.355, 4.455, 5.366], [4.367, 0.51, 7.143], [9.975, 4.757, 12.72], [-0.017, 2.068, 12.435], [6.196, 6.437, 9.118], [2.219, 2.569, 6.892], [7.271, 3.165, 5.78], [0.349, 2.327, 9.208], [5.459, 7.836, 9.042], [9.401, 7.14, 5.723], [5.075, 1.674, 8.046], [8.069, 10.307, 18.502], [9.317, 10.472, 22.331], [4.037, 7.488, 19.014], [6.391, 8.576, 14.681], [5.817, 9.008, 20.937], [9.126, 1.54, 18.289], [2.317, 1.231, 20.751], [2.318, 3.756, 20.939], [7.568, 1.265, 22.706], [5.978, 0.904, 18.678], [9.224, 9.799, 16.076], [7.438, 5.982, 14.875], [7.566, 7.889, 21.227], [4.066, 6.516, 22.698], [10.225, 1.965, 16.552], [7.062, 10.053, 16.167], [2.318, 10.473, 22.332], [4.068, 9.324, 22.758], [9.315, 1.225, 20.748], [6.008, 7.396, 18.344], [0.273, 10.398, 18.058], [9.166, 3.966, 17.733], [5.394, 6.814, 16.423], [5.212, 2.438, 17.595], [0.718, 0.228, 15.879], [4.068, 1.266, 22.702], [2.318, 9.006, 20.94], [7.904, 7.753, 19.168], [5.818, 6.482, 20.746], [0.708, 3.627, 17.287], [4.067, 2.641, 21.231], [9.317, 3.751, 20.942], [5.817, 5.225, 22.327], [7.564, 4.075, 22.757], [4.066, 7.892, 21.229], [2.048, 0.911, 18.7], [7.566, 9.323, 22.754], [3.856, 1.672, 16.274], [2.449, 2.562, 17.62], [0.568, 4.072, 22.757], [7.499, 1.45, 16.731], [5.818, 10.474, 22.331], [9.319, 9.002, 20.939], [0.564, 6.514, 22.707], [9.114, 5.782, 18.664], [4.006, 0.722, 18.973], [9.321, 6.475, 20.746], [2.076, 6.843, 18.486], [2.312, 6.48, 20.748], [4.068, 4.075, 22.757], [0.878, 5.21, 18.568], [2.491, 3.546, 14.26], [0.567, 7.886, 21.232], [1.164, 9.124, 14.908], [9.369, 8.796, 17.92], [0.554, 7.969, 19.101], [0.568, 9.322, 22.758], [7.567, 6.516, 22.698], [5.792, 9.507, 17.734], [2.317, 5.224, 22.33], [7.566, 2.638, 21.232], [7.083, 5.585, 18.234], [5.194, 0.384, 15.55], [0.568, 2.637, 21.231], [5.817, 3.758, 20.936], [0.464, 2.327, 19.127], [2.26, 7.107, 16.593], [9.708, 6.868, 17.171], [5.82, 1.232, 20.75], [9.317, 5.223, 22.331], [0.565, 1.263, 22.702], [7.538, 8.022, 16.776], [7.321, 8.927, 11.978], [3.697, 8.71, 15.313], [4.184, 3.36, 15.208], [2.555, 10.506, 16.854], [0.59, 6.774, 14.497], [0.415, 0.957, 10.082], [6.815, 3.859, 16.62], [2.581, 5.444, 13.528], [7.465, 2.384, 19.155], [7.358, 5.925, 12.474]]}, "run_times": ["melt and quench of 2 cells with the learned potential PET-MAD, 64 runs (154 atoms): 1,925 to 4,629 s each on 4 vCPUs (AMD EPYC, Intel Xeon).", "r²SCAN relaxation, 128 runs (154 atoms): 229 to 1,231 s each on 16 vCPUs (AMD EPYC, Intel Xeon).", "HSE06 single point, 4 runs (154 atoms): 626 to 1,275 s each on 16 vCPUs (AMD EPYC)."]}